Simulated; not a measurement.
{"formula": "La2Zr2O7", "space_group": "Fd-3m", "property": "relaxed structure and ground state", "method": {"name": "vdW-DF2", "program": "VASP 6.6.1", "in_general": "The crystal is relaxed with density functional theory in VASP, a plane-wave PAW code, using vdW-DF2, a nonlocal van der Waals functional, with spin. DFT starts from a learned potential's guess (PET-MAD or PET-OMat) where that lies near the starting structure, and from the starting structure too where the guess goes far. A few collinear magnetic orders are tried wherever a moment survives, and the relaxation keeps the starting symmetry unless such an order lowers it. All this is at 0 K, for perfectly ordered crystals, without zero-point energy, spin–orbit coupling or a Hubbard U. VASP gives the energies, forces and stresses, and our own optimiser moves the atoms and the cell, with the stress corrected for the finite cutoff."}, "values": {"volume_Å3_per_atom": 15.28, "density_g_per_cm3": 5.65, "formation_energy_eV_per_atom": -3.892, "band_gap_eV": 4.0, "least_direct_gap_eV": 4.0, "magnetic_order": "none"}, "structure": {"origin_choice": 2, "cell": {"a": 11.038}, "sites": [["La", "16c", 0, 0, 0], ["Zr", "16d", 0.5, 0.5, 0.5], ["O", "8a", 0.125, 0.125, 0.125], ["O", "48f", 0.4194, 0.125, 0.125]], "relaxed_in": "vdW-DF2", "starting_structure": "a measured one from the Crystallography Open Database", "before_relaxation": {"space_group": "Fd-3m", "origin_choice": 2, "cell": {"a": 10.786}, "sites": [["La", "16c", 0, 0, 0], ["Zr", "16d", 0.5, 0.5, 0.5], ["O", "8a", 0.125, 0.125, 0.125], ["O", "48f", 0.42, 0.125, 0.125]]}}, "measured": ["Measured at an unlisted temperature: a = 10.786 Å (Deiseroth and Müller-Buschbaum, Zeitschrift für anorganische und allgemeine Chemie, 1970; COD 2002248). The relaxed volume is 7.2% larger. In the measured cell, the relaxed fractional coordinates put every atom within 0.01 Å of its measured place."], "notes_on_the_results": {"notes": ["Relaxed La₂Zr₂O₇: space group Fd-3m, 22 atoms in the primitive cell, 15.28 Å³ per atom, 5.65 g/cm³", "Neighbours: La has 8 O (2 at 2.39 and 6 at 2.70 Å, the nearest two 180° apart). Zr has 6 O at 2.14 Å [ZrO₆ octahedron, angles 83 to 97°]. O1 has 4 La at 2.39 Å. O2 has 2 Zr at 2.14 Å (131° apart) and 2 La at 2.70 Å. The shortest La–La distance is 3.90 Å, La–Zr 3.90 Å and Zr–Zr 3.90 Å.", "Formation energy: −3.892 eV per atom, from double hcp La (space group P6_3/mmc), hcp Zr (space group P6_3/mmc) and O₂ molecules.", "Magnetism: no moments survive from a start with parallel spins.", "Band gap (vdW-DF2): 4.00 eV, direct, at Γ. The valence bands are as high at X, to within 0.01 eV."]}, "run_times": {"this_calculation": ["VASP, vdW-DF2 single point, 2 runs (22 atoms): 2.0 min (16 k-points, spin-polarised, light settings) and 2.8 min (4×4×4 k-mesh) on 32 vCPUs (AMD EPYC).", "The learned potential PET-OMat, finite-difference Hessian to precondition DFT's relaxation (22 atoms): 15 s on 4 vCPUs (AMD EPYC).", "VASP, vdW-DF2 relaxation (22 atoms, 16 k-points, 4 steps): 4.7 min on 32 vCPUs (AMD EPYC).", "VASP, vdW-DF2 single point with band energies (22 atoms, 3×3×3 k-mesh, bands at 25 k-points): 4.6 min on 32 vCPUs (AMD EPYC).", "Together these used 7.6 vCPU-hours."]}}